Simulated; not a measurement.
{"material": "amorphous Si₃N₄", "defect": "interstitial Cl", "method": "These results are calculated by density functional theory, in the hybrid HSE06 unless a key names another functional. The film is modelled by 6 periodic cells, with no surface, which were chosen from 32 for a low energy, a wide gap and few dangling bonds. First learned NEP potentials quenched them from the melt at about 20 K/ps and a chosen density, with springs against gas molecules, and the learned PET-MAD-S 1.6 annealed those. r²SCAN then aged each by keeping whichever of over 100 local disturbances lowered it, and r²SCAN+rVV10 relaxed it to zero stress. Plain r²SCAN then relaxed its atoms once more. Each site is a random hollow of a cell. The film only relaxes about the defect, and isn't melted or annealed with it, so an impurity that was there during growth may be bonded otherwise. The search can move the defect by a bond or more, and to another place at each charge. Our plane-wave PAW DFT code relaxed each charge at fixed volume and spin, first in r²SCAN (500 eV) from distorted starts and from the neighbouring charges' structures, and then in HSE06 (450 eV) from the best of those, at Γ. Spin–orbit coupling and zero-point motion are left out. Charged cells have Kumagai and Oba's correction, and vertical levels that of Gake et al., both in our own code, with the film's dielectric constants from perturbation theory in r²SCAN, at Γ in one to three of its cells.", "known_error": "In our tests, mostly on vacancies, H and main-group guests in oxides and nitrides, a site's thermodynamic level in HSE06 moved by 0.05 eV in VASP at the same structures (root mean square), by 0.2 in a cell four times as large, and by 0.2 with 60% more starts, which moved a mean of six sites by 0.1. Most hardly moved, and a few by 1 eV or more. Those starts moved HSE06's vertical levels by 0.4 eV, and formation energies in both HSE06 and r²SCAN by 0.2, apart from two sites in Si₃N₄. Where we compared them, HSE06's gaps of such cells lay from about 1.5 eV under measured ones (SiO₂ and AlN) to about 1 over (Nb₂O₅), so whether a level near an edge is in a real film's gap isn't settled.", "check_against_measurements": "We found no measured level of an identified defect in an amorphous nitride. In HSE06, eleven vertical levels in amorphous oxides were 0.9 eV from measured absorption, photoemission and detrapping energies (root mean square), which misses our bar of 0.6, though an absorption also has the attraction that these leave out. The error in a change was 1.2 eV, against 2.1 for predicting none. HSE06's thermodynamic levels in two silicate glasses failed against redox potentials in melts: under 80% of pairs were in order, and changes were worse than predicting none. A melt compensates each charge and these cells don't, and the errors follow the defect's charge, by about 1 eV for each unit.", "definitions": "A level is the Fermi level at which two relaxed charges are equal in energy, whatever barrier lies between them. A vertical level keeps the atoms of its first charge, and has no attraction between electron and hole. Each method's edges are its own highest filled and lowest empty levels of the same cell with nothing added. They can be tail states, and they and the film's own traps can lie on the miscoordinated atoms that a fast quench leaves. U is the level at which a charge gains an electron less that at which it loses one. It is given only at sites where every carrier is on or beside the defect, so its mean needn't be the difference of the mean levels. A carrier counts as spread if under about half of it lies in a sphere of 15 atoms' volume. So small a cell can't hold a shallow, hydrogen-like state. A state with no unpaired electron is spin-restricted. Each method has its own state of each charge, which is the lowest that it found, except that one with a spread carrier has to be 0.7 eV lower to count, and one with a carrier trapped elsewhere 0.5 eV. Charges that weren't tried can be lower, as the film itself can trap further carriers. A bond is any contact within 0.45 Å of the covalent radii's sum that no third atom bridges at over 80°. Formation energies have the Fermi level at the method's own valence edge, and exchange atoms with Cl₂ molecules. They leave out what the glass itself gained, where undoing the defect shows a gain. An atom's spin or share is that in its Voronoi cell.", "charges_tried": ["+1", "0", "−1"], "site": "1 of 6", "place_angstrom": [3.02, 10.5, 1.3], "the_host_cells_atoms_by_number_of_bonds_in_r2scan": {"N": {"2": 2, "3": 59, "4": 3}, "Si": {"4": 47, "5": 1}}, "structure_before_relaxing_made_from_the_r2scan_host": {"lattice_angstrom": [[10.575, -0.064, 0.261], [-0.064, 10.598, 0.263], [0.263, 0.264, 11.013]], "positions_angstrom": {"N1": [5.86, 10.84, 11.1], "N2": [1.04, 10.21, 10.11], "N3": [1.37, 6.85, 0.72], "N4": [6.43, 2.37, 1.78], "N5": [6.8, 9.66, 8.43], "N6": [8.39, 6.2, 10.45], "N7": [9.11, 1.7, 3.11], "N8": [3.41, 5.21, 10.64], "N9": [2.42, 2.71, 6.55], "N10": [6.67, 8.37, 11.04], "N11": [2.14, 8.82, 8.37], "N12": [4.31, 4.57, 7.54], "N13": [10.57, 7.93, 3.21], "N14": [2.46, 6.14, 8.75], "N15": [5.8, 4.85, 0.33], "N16": [7.61, 4.13, 3.67], "N17": [10.26, 10.36, 1.89], "N18": [6.0, 1.8, 7.98], "N19": [4.03, 0.7, 6.29], "N20": [7.78, 2.88, 6.27], "N21": [1.61, 2.52, 3.01], "N22": [7.38, 2.46, 10.07], "N23": [0.66, 5.0, 5.82], "N24": [8.38, 9.47, 3.97], "N25": [6.26, 0.21, 5.34], "N26": [8.85, 6.24, 7.53], "N27": [10.48, 2.3, 5.57], "N28": [8.78, 1.52, 8.12], "N29": [8.35, 6.68, 4.36], "N30": [3.2, 0.76, 8.81], "N31": [2.04, 1.33, 0.42], "N32": [7.31, 10.53, 1.84], "N33": [10.16, 8.44, 5.83], "N34": [1.06, 0.19, 6.83], "N35": [1.49, 5.61, 3.24], "N36": [4.04, 6.52, 1.69], "N37": [0.43, 5.0, 10.42], "N38": [5.37, 7.15, 4.33], "N39": [10.44, 2.09, 10.45], "N40": [3.53, 3.65, 1.97], "N41": [6.86, 6.54, 2.11], "N42": [10.54, 3.8, 8.13], "N43": [7.3, 8.27, 6.18], "N44": [0.49, 6.99, 7.58], "N45": [6.46, 5.39, 5.93], "N46": [9.54, 5.72, 2.01], "N47": [3.12, 4.54, 4.73], "N48": [3.68, 8.89, 10.78], "N49": [2.29, 3.32, 9.22], "N50": [8.63, 10.54, 10.34], "N51": [7.07, 4.43, 8.45], "N52": [9.64, 9.11, 8.41], "N53": [4.94, 8.86, 2.1], "N54": [4.69, 2.59, 10.42], "N55": [8.99, 0.14, 5.95], "N56": [4.15, 0.78, 2.23], "N57": [5.3, 2.98, 5.49], "N58": [2.66, 7.0, 5.89], "N59": [3.76, 9.32, 4.57], "N60": [6.28, 6.78, 8.38], "N61": [2.3, 9.06, 2.24], "N62": [4.75, 8.52, 6.75], "N63": [8.3, 3.71, 0.99], "N64": [0.56, 10.64, 4.13], "Si65": [5.8, 1.62, 9.67], "Si66": [0.72, 9.53, 2.73], "Si67": [7.63, 9.87, 5.49], "Si68": [2.42, 4.09, 3.21], "Si69": [3.72, 9.75, 2.94], "Si70": [4.95, 8.96, 0.35], "Si71": [2.12, 7.3, 7.59], "Si72": [2.7, 9.78, 9.67], "Si73": [0.77, 0.85, 11.01], "Si74": [4.17, 4.9, 0.93], "Si75": [7.39, 2.81, 8.03], "Si76": [10.58, 10.13, 5.98], "Si77": [6.89, 6.89, 5.23], "Si78": [8.92, 1.62, 9.87], "Si79": [9.34, 8.07, 4.35], "Si80": [0.84, 3.38, 6.35], "Si81": [9.26, 5.02, 0.46], "Si82": [5.87, 5.29, 7.54], "Si83": [10.4, 5.42, 7.49], "Si84": [5.35, 7.23, 2.63], "Si85": [7.79, 5.95, 8.82], "Si86": [7.97, 2.89, 2.5], "Si87": [0.63, 3.56, 9.45], "Si88": [6.81, 3.87, 5.22], "Si89": [6.26, 8.34, 7.6], "Si90": [1.91, 5.74, 4.95], "Si91": [9.7, 7.76, 7.34], "Si92": [5.56, 1.5, 6.33], "Si93": [8.32, 10.19, 8.65], "Si94": [6.71, 3.36, 0.37], "Si95": [8.81, 0.06, 2.5], "Si96": [3.34, 4.7, 8.97], "Si97": [7.46, 9.94, 11.36], "Si98": [8.1, 5.7, 3.0], "Si99": [3.16, 2.06, 9.98], "Si100": [0.45, 6.52, 2.19], "Si101": [6.74, 6.39, 0.4], "Si102": [1.89, 6.0, 10.43], "Si103": [9.05, 1.78, 6.37], "Si104": [2.88, 2.01, 1.82], "Si105": [3.81, 3.69, 6.05], "Si106": [0.2, 1.76, 3.68], "Si107": [4.66, 10.0, 5.84], "Si108": [2.61, 1.06, 7.12], "Si109": [0.65, 9.73, 8.48], "Si110": [2.79, 7.73, 1.17], "Si111": [4.08, 7.78, 5.33], "Si112": [5.81, 0.81, 1.54], "Cl113": [3.02, 10.5, 1.3]}}, "gap_in_hse06_ev": 4.44, "gap_in_r2scan_ev": 3.48, "levels": [{"charges": "+1/0", "above_valence_edge_in_hse06_ev": 0.68, "below_conduction_edge_in_hse06_ev": 3.76, "above_valence_edge_in_r2scan_ev": -0.12, "notes_on_hse06": ["Here the spin changes on the atoms beside the Cl, and hardly on the Cl itself."]}, {"charges": "0/−1", "above_valence_edge_in_hse06_ev": 1.11, "below_conduction_edge_in_hse06_ev": 3.33, "above_valence_edge_in_r2scan_ev": 0.54, "notes_on_hse06": ["Here the spin changes on the atoms beside the Cl, and hardly on the Cl itself."]}], "vertical_levels": [{"from_charge": "0", "to_charge": "−1", "above_valence_edge_in_hse06_ev": 2.08, "below_conduction_edge_in_hse06_ev": 2.36}], "u_by_charge_in_hse06_ev": {"0": 0.43}, "states_in_hse06": [{"charge": "+1", "unpaired_electrons": 0, "carriers": "on or beside the defect", "lowest_of_the_charges_tried_at_fermi_levels": "below 0.68 eV", "formation_energy_in_hse06_ev": 1.53, "formation_energy_in_r2scan_ev": 2.14, "correction_included_in_hse06_ev": 0.22, "bonds_of_the_added_Cl": "N at 1.76, N at 2.10 Å", "new_bonds_between_anions": ["N56–Cl113 at 1.76 Å"], "unpaired_electrons_tried_in_either_method": [0, 2], "starts": {"HSE06": 1, "r²SCAN": 32}, "largest_force_ev_per_angstrom": 0.036, "relaxed_positions_of_atoms_that_moved_over_0.15_angstrom": {"N1": [5.83, 10.78, 10.76], "N2": [1.18, 10.35, 10.11], "N4": [6.65, 2.37, 1.66], "N5": [7.01, 9.4, 8.5], "N8": [3.31, 4.79, 10.75], "N10": [6.48, 8.3, 10.94], "N14": [2.71, 6.25, 8.97], "N17": [10.41, 10.5, 1.91], "N19": [4.09, 0.81, 6.2], "N20": [7.42, 2.5, 5.88], "N21": [1.31, 2.78, 3.15], "N22": [7.46, 2.39, 10.23], "N27": [10.31, 2.27, 5.65], "N28": [8.72, 2.05, 8.1], "N30": [3.5, 0.58, 8.72], "N31": [1.94, 1.7, 0.55], "N32": [7.65, 10.51, 1.4], "N35": [1.46, 5.8, 3.31], "N40": [3.37, 3.68, 2.09], "N44": [0.64, 6.83, 7.62], "N48": [3.68, 8.97, 10.93], "N50": [8.62, 10.57, 9.89], "N52": [9.84, 8.95, 8.42], "N53": [4.9, 8.94, 2.23], "N55": [8.91, 0.05, 6.3], "N56": [3.38, 0.77, 2.81], "N57": [5.17, 3.04, 5.3], "N59": [3.72, 9.23, 4.71], "N61": [2.24, 8.96, 2.35], "Si65": [4.94, 1.31, 9.29], "Si68": [2.27, 4.24, 3.28], "Si69": [3.57, 9.69, 3.11], "Si70": [4.96, 9.04, 0.53], "Si71": [2.23, 7.29, 7.7], "Si73": [0.85, 0.98, 11.0], "Si75": [7.18, 2.73, 8.47], "Si78": [9.0, 1.62, 9.73], "Si88": [6.73, 3.83, 5.06], "Si91": [9.9, 7.66, 7.34], "Si92": [5.76, 1.63, 6.16], "Si93": [8.56, 10.04, 8.24], "Si95": [8.84, 0.1, 2.33], "Si97": [7.19, 9.68, 10.21], "Si99": [3.17, 2.96, 10.57], "Si103": [8.85, 1.85, 6.42], "Si104": [2.51, 2.09, 2.12], "Si106": [0.02, 1.82, 3.75], "Si112": [6.62, 0.99, 0.6], "Cl113": [4.93, 11.98, 2.77]}}, {"charge": "0", "unpaired_electrons": 1, "carriers": "on or beside the defect", "lowest_of_the_charges_tried_at_fermi_levels": "above 0.68 eV and below 1.11 eV", "formation_energy_in_hse06_ev": 2.21, "formation_energy_in_r2scan_ev": 2.02, "bonds_of_the_added_Cl": "Si at 2.08, Si at 2.57 Å", "atoms_with_most_spin": [{"atom": "N56", "spin": 0.74, "from_the_added_atom_angstrom": 2.5, "bonds": "Si at 1.68, Si at 1.70 Å"}, {"atom": "Cl113", "spin": 0.1}], "unpaired_electrons_tried_in_either_method": [1], "starts": {"HSE06": 1, "r²SCAN": 31}, "largest_force_ev_per_angstrom": 0.026, "relaxed_positions_of_atoms_that_moved_over_0.15_angstrom": {"N1": [5.86, 10.77, 10.93], "N2": [1.23, 10.38, 10.09], "N4": [6.35, 2.5, 1.66], "N5": [7.06, 9.49, 8.44], "N8": [3.26, 4.76, 10.73], "N10": [6.48, 8.26, 10.87], "N14": [2.67, 6.23, 8.94], "N17": [10.51, 10.48, 1.92], "N19": [4.14, 0.82, 6.21], "N20": [7.46, 2.51, 5.81], "N21": [1.5, 2.72, 3.17], "N22": [7.54, 2.46, 10.18], "N24": [8.45, 9.58, 3.9], "N25": [6.34, 0.07, 5.58], "N28": [8.72, 1.63, 7.95], "N30": [3.58, 0.59, 8.74], "N31": [1.98, 1.71, 0.55], "N32": [7.96, 11.08, 1.36], "N44": [0.61, 6.91, 7.67], "N50": [8.59, 10.49, 10.06], "N51": [7.18, 4.33, 8.38], "N52": [9.84, 9.16, 8.34], "N55": [9.01, 0.04, 6.1], "N56": [3.59, 0.7, 2.35], "N57": [5.19, 3.02, 5.33], "N61": [2.32, 8.93, 2.38], "Si65": [5.01, 1.35, 9.32], "Si68": [2.38, 4.23, 3.28], "Si73": [0.93, 0.97, 11.01], "Si75": [7.39, 2.63, 8.49], "Si78": [8.83, 1.38, 10.58], "Si82": [5.95, 5.17, 7.48], "Si88": [6.72, 3.83, 5.04], "Si89": [6.34, 8.23, 7.53], "Si91": [9.87, 7.76, 7.37], "Si92": [5.82, 1.64, 6.22], "Si93": [8.59, 10.43, 8.29], "Si95": [9.02, 0.2, 2.43], "Si97": [7.16, 9.64, 10.12], "Si99": [3.15, 2.95, 10.52], "Si103": [8.89, 1.8, 6.27], "Si104": [2.69, 2.1, 2.08], "Si108": [2.76, 1.08, 7.08], "Si109": [0.79, 9.81, 8.51], "Si112": [6.37, 0.89, 1.11], "Cl113": [5.94, 10.93, 3.33]}}, {"charge": "−1", "unpaired_electrons": 0, "lowest_of_the_charges_tried_at_fermi_levels": "above 1.11 eV", "formation_energy_in_hse06_ev": 3.32, "formation_energy_in_r2scan_ev": 2.56, "correction_included_in_hse06_ev": 0.13, "bonds_of_the_added_Cl": "Si at 2.03 Å", "unpaired_electrons_tried_in_either_method": [0], "starts": {"HSE06": 1, "r²SCAN": 21}, "largest_force_ev_per_angstrom": 0.033, "relaxed_positions_of_atoms_that_moved_over_0.15_angstrom": {"N1": [5.85, 10.78, 10.95], "N2": [1.23, 10.39, 10.09], "N4": [6.35, 2.48, 1.67], "N5": [7.05, 9.48, 8.44], "N8": [3.26, 4.79, 10.72], "N10": [6.46, 8.26, 10.88], "N14": [2.67, 6.24, 8.94], "N17": [10.52, 10.49, 1.93], "N19": [4.14, 0.81, 6.22], "N20": [7.46, 2.5, 5.82], "N21": [1.47, 2.72, 3.16], "N22": [7.55, 2.48, 10.17], "N24": [8.48, 9.57, 3.91], "N25": [6.35, 0.06, 5.61], "N28": [8.72, 1.62, 7.94], "N30": [3.58, 0.59, 8.75], "N31": [1.94, 1.77, 0.54], "N32": [7.97, 11.08, 1.35], "N44": [0.61, 6.91, 7.67], "N50": [8.57, 10.49, 10.06], "N51": [7.17, 4.33, 8.37], "N52": [9.83, 9.15, 8.35], "N55": [9.01, 0.03, 6.11], "N56": [3.5, 0.7, 2.48], "N57": [5.19, 3.01, 5.34], "N59": [3.82, 9.27, 4.7], "N61": [2.32, 8.84, 2.43], "Si65": [5.01, 1.36, 9.33], "Si70": [4.94, 8.98, 0.51], "Si73": [0.93, 1.0, 11.02], "Si75": [7.39, 2.63, 8.49], "Si78": [8.83, 1.38, 10.57], "Si82": [5.95, 5.17, 7.47], "Si88": [6.72, 3.82, 5.04], "Si89": [6.34, 8.23, 7.53], "Si91": [9.87, 7.76, 7.37], "Si92": [5.82, 1.63, 6.23], "Si93": [8.58, 10.43, 8.29], "Si95": [9.03, 0.2, 2.43], "Si97": [7.14, 9.64, 10.13], "Si99": [3.14, 2.98, 10.53], "Si103": [8.88, 1.79, 6.27], "Si104": [2.69, 2.02, 2.1], "Si108": [2.76, 1.08, 7.09], "Si109": [0.78, 9.81, 8.52], "Si112": [6.37, 0.86, 1.17], "Cl113": [6.06, 10.89, 3.37]}}]}